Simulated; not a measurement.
{"formula": "Rb2LiRh3F12", "space_group": "R-3m", "property": "electric field gradients and quadrupole couplings", "method": {"name": "r²SCAN", "program": "dft", "known_error": "In our tests on 74 crystals, 83 quadrupole couplings of various elements lay typically 10% from the measured ones, and within 25% four times in five, though small ones can be far off."}, "notes": ["The gradients are for atoms at rest. Vzz is the tensor's principal value of largest size. A coupling is the size of eQVzz/h, for the isotope's tabulated quadrupole moment Q (Stone, IAEA, INDC(NDS)-0833, 2021). A site's number counts its element's sites in the structure's order.", "The remaining notes are on the crystal's structure and ground state.", "In our tests on compounds of Rh, Ir, Pd, Pt or Au with oxygen or a halogen, the gap in r²SCAN was typically 30 to 50% narrower than HSE06's, which may itself be too wide."], "caution": "Some of these results are doubtful; see the notes after them.", "structure": {"cell": {"a": 7.197, "c": 18.016}, "sites": [["Rb", "6c", 0, 0, 0.3606], ["Li", "3a", 0, 0, 0], ["Rh", "9d", 0.5, 0, 0.5], ["F", "18h", 0.1352, 0.8648, 0.9398], ["F", "18h", 0.1377, 0.8623, 0.1937]], "relaxed_in": "r²SCAN", "starting_structure": "a calculated one from the Alexandria database"}, "values": {"sites": {"Rb": {"Vzz_1e21_V_per_m2": 1.04, "asymmetry": 0.0, "isotope": "87Rb", "quadrupole_coupling_size_MHz": 3.36, "highest_NQR_line_MHz": 1.68}, "Li": {"Vzz_1e21_V_per_m2": 0.0}, "Rh": {"Vzz_1e21_V_per_m2": -10.9, "asymmetry": 0.12}, "F1": {"Vzz_1e21_V_per_m2": 16.3, "asymmetry": 0.08}, "F2": {"Vzz_1e21_V_per_m2": 15.5, "asymmetry": 0.8}}}, "ground_state": {"method": "r²SCAN", "program": "dft", "energy_above_hull_meV_per_atom": 17, "magnetic_order": "none"}, "notes_on_the_results": {"notes": ["At Li, Vzz is under 0.005 in size, and is counted as zero.", "Where the asymmetry is near 1, Vzz's sign and axis say little."]}, "run_times": {"this_property": ["r²SCAN single point with electric field gradients (18 atoms, 162 k-points): 19 s on 4 vCPUs (Intel Xeon)."]}}